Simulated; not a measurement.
{"material": "amorphous Ta₀.₈Hf₀.₂O₂.₀₆N₀.₂₃ on GaN", "family": "amorphous insulators on GaN and silicon carbide", "design": {"channel": "GaN", "host": "Ta", "guest": "Hf", "share": 0.2, "nitrogen": 0.1}, "what": "one periodic stack of amorphous Ta₀.₈Hf₀.₂O₂.₀₆N₀.₂₃ and GaN(0001), with two interfaces", "formula": "Ga120Hf6Ta24H18N128O69", "method": "Quenched from the melt with the learned potential PET-MAD, and partly relaxed in r²SCAN with the channel's inner planes held. The barriers use this stack's line-up, HSE06 edges for the channel, and dielectric-dependent PBE0 edges for the vibrating glass. The channel is two mirrored halves, whose backs are capped with hydrogen and face each other across a gap.", "check_against_measurements": {"summary": "Barriers for holes were compared with 18 photoemission values from three groups, mostly of simple oxides on GaN. A change of insulator within one group's values was 0.63 eV off, against 1.03 eV for predicting no change, but among the metal oxides alone it was hardly better than predicting no change. Barriers for electrons failed the same check (1.6 eV off, no better than no change), and oxynitrides, the interface's own dipole and the other properties are unchecked.", "properties": {"barrier for holes": {"bar": "missed, with an error in a change of 0.63 eV, where 0.5 was allowed and predicting no change gives 1.03", "least_change_taken_as_resolved": "0.65 eV"}}, "failed": {"barrier for electrons": "an error in a change of 1.63 eV, against a bar of 0.50 and 1.60 for predicting no change"}}, "known_limit": "Against 12 measured cases on GaN and SiC, ten of this method's conduction edges were within about 0.8 eV, as often high as low. MgO's was about 3 eV too low, and that of an oxide of Al and Ti 1.5 eV too high. So a change in the barrier for electrons between insulators was no better than predicting none.", "caveats": ["By our own rule, a cell is partly crystallised if its cations' strongest Bragg peak is over half a perfect crystal's. Glassy ones have 0.15 to 0.4 of it, and some lie between.", "The hybrid's gaps of these glasses can miss those of real films by about 2 eV either way. Silica's is 9.9 eV against a measured 8.9 (Afanas'ev and Stesmans, 2000), and MgO's barriers on GaN are 2.3 eV for holes and 0.1 for electrons, against a measured 1.2 and 2.8 (Supardan and colleagues, 2019)."], "against_photoemission": "This very pair wasn't compared. In the check's Ta₂O₅ on GaN, the insulator's conduction edge over the channel's valence edge is 0.78 eV above one group's measured value, and the barrier for holes is 0.44 eV above one group's measured value. Nitrogen moves the valence edge, and this design may miss by another amount.", "quench_ps": 13.8, "partly_crystallised": false, "strongest_bragg_peak_of_the_cations": 0.388, "barriers_ev": {"electrons": 1.674, "holes": 0.232}, "r2scan_gap_at_one_k_point_ev": 2.172, "largest_force_left_ev_angstrom": 0.035, "structure_from_learned_potential": {"lattice_angstrom": [[9.567, 5.524, 0.0], [-9.567, 5.524, 0.0], [0.0, 0.0, 45.858]], "sites_fractional": [["Ga", 0.9998, 0.5007, 0.6125], ["Ga", 0.1685, 0.8355, 0.6112], ["Ga", 0.0011, 0.0039, 0.6102], ["Ga", 0.1668, 0.3366, 0.6121], ["Ga", 0.3363, 0.6675, 0.611], ["Ga", 0.3347, 0.1661, 0.6132], ["Ga", 0.4981, 0.4977, 0.6098], ["Ga", 0.6702, 0.839, 0.6117], ["Ga", 0.5019, 0.0035, 0.6119], ["Ga", 0.668, 0.335, 0.6112], ["Ga", 0.8353, 0.6669, 0.6107], ["Ga", 0.8338, 0.1698, 0.6103], ["N", 0.1678, 0.6671, 0.5988], ["N", 0.3348, 0.0024, 0.5978], ["N", 0.1718, 0.1712, 0.5987], ["N", 0.3336, 0.5012, 0.5968], ["N", 0.5013, 0.8357, 0.5978], ["N", 0.4994, 0.3311, 0.5975], ["N", 0.6668, 0.6685, 0.5989], ["N", 0.8338, 0.0032, 0.5966], ["N", 0.6671, 0.1688, 0.597], ["N", 0.8346, 0.4999, 0.5971], ["N", 0.0016, 0.8356, 0.5979], ["N", 0.0008, 0.3358, 0.5975], ["Ga", 0.1666, 0.6663, 0.5555], ["Ga", 0.334, 0.0009, 0.5553], ["Ga", 0.1682, 0.1679, 0.5556], ["Ga", 0.333, 0.5, 0.5547], ["Ga", 0.5003, 0.8339, 0.5553], ["Ga", 0.4997, 0.3322, 0.5551], ["Ga", 0.6668, 0.6672, 0.5554], ["Ga", 0.8331, 0.0005, 0.5546], ["Ga", 0.6667, 0.1669, 0.5549], ["Ga", 0.8336, 0.4993, 0.555], ["Ga", 0.0004, 0.8336, 0.5551], ["Ga", 0.0002, 0.3338, 0.5551], ["N", 0.0, 0.5, 0.5412], ["N", 0.1667, 0.8333, 0.5412], ["N", 0.0, 0.0, 0.5412], ["N", 0.1667, 0.3333, 0.5412], ["N", 0.3333, 0.6667, 0.5412], ["N", 0.3333, 0.1667, 0.5412], ["N", 0.5, 0.5, 0.5412], ["N", 0.6667, 0.8333, 0.5412], ["N", 0.5, 0.0, 0.5412], ["N", 0.6667, 0.3333, 0.5412], ["N", 0.8333, 0.6667, 0.5412], ["N", 0.8333, 0.1667, 0.5412], ["Ga", 0.0, 0.5, 0.4986], ["Ga", 0.1667, 0.8333, 0.4986], ["Ga", 0.0, 0.0, 0.4986], ["Ga", 0.1667, 0.3333, 0.4986], ["Ga", 0.3333, 0.6667, 0.4986], ["Ga", 0.3333, 0.1667, 0.4986], ["Ga", 0.5, 0.5, 0.4986], ["Ga", 0.6667, 0.8333, 0.4986], ["Ga", 0.5, 0.0, 0.4986], ["Ga", 0.6667, 0.3333, 0.4986], ["Ga", 0.8333, 0.6667, 0.4986], ["Ga", 0.8333, 0.1667, 0.4986], ["N", 0.1667, 0.6667, 0.4846], ["N", 0.3333, 1.0, 0.4846], ["N", 0.1667, 0.1667, 0.4846], ["N", 0.3333, 0.5, 0.4846], ["N", 0.5, 0.8333, 0.4846], ["N", 0.5, 0.3333, 0.4846], ["N", 0.6667, 0.6667, 0.4846], ["N", 0.8333, 1.0, 0.4846], ["N", 0.6667, 0.1667, 0.4846], ["N", 0.8333, 0.5, 0.4846], ["N", 0.0, 0.8333, 0.4846], ["N", 1.0, 0.3333, 0.4846], ["Ga", 0.1667, 0.6667, 0.4419], ["Ga", 0.3333, 1.0, 0.4419], ["Ga", 0.1667, 0.1667, 0.4419], ["Ga", 0.3333, 0.5, 0.4419], ["Ga", 0.5, 0.8333, 0.4419], ["Ga", 0.5, 0.3333, 0.4419], ["Ga", 0.6667, 0.6667, 0.4419], ["Ga", 0.8333, 1.0, 0.4419], ["Ga", 0.6667, 0.1667, 0.4419], ["Ga", 0.8333, 0.5, 0.4419], ["Ga", 0.0, 0.8333, 0.4419], ["Ga", 1.0, 0.3333, 0.4419], ["N", 0.0, 0.5, 0.428], ["N", 0.1667, 0.8333, 0.428], ["N", 0.0, 0.0, 0.428], ["N", 0.1667, 0.3333, 0.428], ["N", 0.3333, 0.6667, 0.428], ["N", 0.3333, 0.1667, 0.428], ["N", 0.5, 0.5, 0.428], ["N", 0.6667, 0.8333, 0.428], ["N", 0.5, 0.0, 0.428], ["N", 0.6667, 0.3333, 0.428], ["N", 0.8333, 0.6667, 0.428], ["N", 0.8333, 0.1667, 0.428], ["Ga", 0.0, 0.5, 0.3853], ["Ga", 0.1667, 0.8333, 0.3853], ["Ga", 0.0, 0.0, 0.3853], ["Ga", 0.1667, 0.3333, 0.3853], ["Ga", 0.3333, 0.6667, 0.3853], ["Ga", 0.3333, 0.1667, 0.3853], ["Ga", 0.5, 0.5, 0.3853], ["Ga", 0.6667, 0.8333, 0.3853], ["Ga", 0.5, 0.0, 0.3853], ["Ga", 0.6667, 0.3333, 0.3853], ["Ga", 0.8333, 0.6667, 0.3853], ["Ga", 0.8333, 0.1667, 0.3853], ["N", 0.1667, 0.6667, 0.3713], ["N", 0.3333, 1.0, 0.3713], ["N", 0.1667, 0.1667, 0.3713], ["N", 0.3333, 0.5, 0.3713], ["N", 0.5, 0.8333, 0.3713], ["N", 0.5, 0.3333, 0.3713], ["N", 0.6667, 0.6667, 0.3713], ["N", 0.8333, 1.0, 0.3713], ["N", 0.6667, 0.1667, 0.3713], ["N", 0.8333, 0.5, 0.3713], ["N", 0.0, 0.8333, 0.3713], ["N", 1.0, 0.3333, 0.3713], ["H", 0.3333, 1.0, 0.3491], ["H", 0.1667, 0.1667, 0.3491], ["H", 0.3333, 0.5, 0.3491], ["H", 0.5, 0.8333, 0.3491], ["H", 0.6667, 0.6667, 0.3491], ["H", 0.6667, 0.1667, 0.3491], ["H", 0.8333, 0.5, 0.3491], ["H", 0.0, 0.8333, 0.3491], ["H", 1.0, 0.3333, 0.3491], ["Ga", 0.0037, 0.5029, 0.0005], ["Ga", 0.1695, 0.8365, 0.0009], ["Ga", 0.0042, 0.0045, 0.0013], ["Ga", 0.1695, 0.3345, 0.0021], ["Ga", 0.3342, 0.6666, 0.0005], ["Ga", 0.334, 0.1704, 0.0005], ["Ga", 0.5018, 0.5015, 0.0012], ["Ga", 0.6691, 0.836, 0.0019], ["Ga", 0.5012, 0.0044, 0.9999], ["Ga", 0.6718, 0.3381, 0.9968], ["Ga", 0.8351, 0.6683, 0.0004], ["Ga", 0.8324, 0.1677, 0.9999], ["N", 0.1692, 0.6691, 0.0139], ["N", 0.3358, 0.0037, 0.0145], ["N", 0.1688, 0.1678, 0.0156], ["N", 0.3352, 0.5018, 0.0152], ["N", 0.5009, 0.8376, 0.0138], ["N", 0.5052, 0.3353, 0.013], ["N", 0.6706, 0.6695, 0.0147], ["N", 0.8354, 0.0032, 0.0143], ["N", 0.6678, 0.171, 0.0133], ["N", 0.8352, 0.5011, 0.0138], ["N", 0.0014, 0.8353, 0.0137], ["N", 0.9996, 0.3342, 0.0135], ["Ga", 0.1672, 0.667, 0.0567], ["Ga", 0.3341, 0.0008, 0.0567], ["Ga", 0.1673, 0.1666, 0.0574], ["Ga", 0.3338, 0.5004, 0.0571], ["Ga", 0.4999, 0.8342, 0.0566], ["Ga", 0.5013, 0.3334, 0.056], ["Ga", 0.6675, 0.6669, 0.0569], ["Ga", 0.8337, 0.0007, 0.0568], ["Ga", 0.6667, 0.1677, 0.0561], ["Ga", 0.8328, 0.4994, 0.0563], ["Ga", 0.0001, 0.8334, 0.0566], ["Ga", 0.9996, 0.3333, 0.0565], ["N", 0.0, 0.5, 0.0706], ["N", 0.1667, 0.8333, 0.0706], ["N", 0.0, 0.0, 0.0706], ["N", 0.1667, 0.3333, 0.0706], ["N", 0.3333, 0.6667, 0.0706], ["N", 0.3333, 0.1667, 0.0706], ["N", 0.5, 0.5, 0.0706], ["N", 0.6667, 0.8333, 0.0706], ["N", 0.5, 0.0, 0.0706], ["N", 0.6667, 0.3333, 0.0706], ["N", 0.8333, 0.6667, 0.0706], ["N", 0.8333, 0.1667, 0.0706], ["Ga", 0.0, 0.5, 0.1133], ["Ga", 0.1667, 0.8333, 0.1133], ["Ga", 0.0, 0.0, 0.1133], ["Ga", 0.1667, 0.3333, 0.1133], ["Ga", 0.3333, 0.6667, 0.1133], ["Ga", 0.3333, 0.1667, 0.1133], ["Ga", 0.5, 0.5, 0.1133], ["Ga", 0.6667, 0.8333, 0.1133], ["Ga", 0.5, 0.0, 0.1133], ["Ga", 0.6667, 0.3333, 0.1133], ["Ga", 0.8333, 0.6667, 0.1133], ["Ga", 0.8333, 0.1667, 0.1133], ["N", 0.1667, 0.6667, 0.1272], ["N", 0.3333, 1.0, 0.1272], ["N", 0.1667, 0.1667, 0.1272], ["N", 0.3333, 0.5, 0.1272], ["N", 0.5, 0.8333, 0.1272], ["N", 0.5, 0.3333, 0.1272], ["N", 0.6667, 0.6667, 0.1272], ["N", 0.8333, 1.0, 0.1272], ["N", 0.6667, 0.1667, 0.1272], ["N", 0.8333, 0.5, 0.1272], ["N", 0.0, 0.8333, 0.1272], ["N", 1.0, 0.3333, 0.1272], ["Ga", 0.1667, 0.6667, 0.1699], ["Ga", 0.3333, 1.0, 0.1699], ["Ga", 0.1667, 0.1667, 0.1699], ["Ga", 0.3333, 0.5, 0.1699], ["Ga", 0.5, 0.8333, 0.1699], ["Ga", 0.5, 0.3333, 0.1699], ["Ga", 0.6667, 0.6667, 0.1699], ["Ga", 0.8333, 1.0, 0.1699], ["Ga", 0.6667, 0.1667, 0.1699], ["Ga", 0.8333, 0.5, 0.1699], ["Ga", 0.0, 0.8333, 0.1699], ["Ga", 1.0, 0.3333, 0.1699], ["N", 0.0, 0.5, 0.1839], ["N", 0.1667, 0.8333, 0.1839], ["N", 0.0, 0.0, 0.1839], ["N", 0.1667, 0.3333, 0.1839], ["N", 0.3333, 0.6667, 0.1839], ["N", 0.3333, 0.1667, 0.1839], ["N", 0.5, 0.5, 0.1839], ["N", 0.6667, 0.8333, 0.1839], ["N", 0.5, 0.0, 0.1839], ["N", 0.6667, 0.3333, 0.1839], ["N", 0.8333, 0.6667, 0.1839], ["N", 0.8333, 0.1667, 0.1839], ["Ga", 0.0, 0.5, 0.2265], ["Ga", 0.1667, 0.8333, 0.2265], ["Ga", 0.0, 0.0, 0.2265], ["Ga", 0.1667, 0.3333, 0.2265], ["Ga", 0.3333, 0.6667, 0.2265], ["Ga", 0.3333, 0.1667, 0.2265], ["Ga", 0.5, 0.5, 0.2265], ["Ga", 0.6667, 0.8333, 0.2265], ["Ga", 0.5, 0.0, 0.2265], ["Ga", 0.6667, 0.3333, 0.2265], ["Ga", 0.8333, 0.6667, 0.2265], ["Ga", 0.8333, 0.1667, 0.2265], ["N", 0.1667, 0.6667, 0.2405], ["N", 0.3333, 1.0, 0.2405], ["N", 0.1667, 0.1667, 0.2405], ["N", 0.3333, 0.5, 0.2405], ["N", 0.5, 0.8333, 0.2405], ["N", 0.5, 0.3333, 0.2405], ["N", 0.6667, 0.6667, 0.2405], ["N", 0.8333, 1.0, 0.2405], ["N", 0.6667, 0.1667, 0.2405], ["N", 0.8333, 0.5, 0.2405], ["N", 0.0, 0.8333, 0.2405], ["N", 1.0, 0.3333, 0.2405], ["H", 0.3333, 1.0, 0.2627], ["H", 0.1667, 0.1667, 0.2627], ["H", 0.3333, 0.5, 0.2627], ["H", 0.5, 0.8333, 0.2627], ["H", 0.6667, 0.6667, 0.2627], ["H", 0.6667, 0.1667, 0.2627], ["H", 0.8333, 0.5, 0.2627], ["H", 0.0, 0.8333, 0.2627], ["H", 1.0, 0.3333, 0.2627], ["O", 0.3538, 0.6625, 0.9608], ["O", 0.5576, 0.1352, 0.7813], ["Ta", 0.3386, 0.4985, 0.6754], ["O", 0.7373, 0.1976, 0.8472], ["Ta", 0.5679, 0.2458, 0.7477], ["O", 0.1858, 0.9676, 0.8619], ["O", 0.5024, 0.8021, 0.911], ["O", 0.1522, 0.9313, 0.7061], ["O", 0.0113, 0.7451, 0.835], ["O", 0.5803, 0.6292, 0.9058], ["O", 0.7998, 0.1394, 0.9591], ["Ta", 0.01, 0.8423, 0.8016], ["O", 0.1742, 0.6463, 0.857], ["N", 0.7082, 0.3469, 0.9542], ["Ta", 0.8499, 0.1839, 0.8748], ["O", 0.6626, 0.4945, 0.6957], ["O", 0.3944, 0.391, 0.701], ["O", 0.3733, 0.6684, 0.6514], ["O", 0.844, 0.3493, 0.6945], ["Ta", 0.9495, 0.8118, 0.7282], ["O", 0.0105, 0.5205, 0.9597], ["O", 0.3567, 0.137, 0.7515], ["Ta", 0.5825, 0.4835, 0.8075], ["O", 0.8629, 0.8635, 0.8111], ["O", 0.979, 0.4568, 0.8127], ["O", 0.3492, 0.1572, 0.6561], ["Ta", 0.5044, 0.3236, 0.6772], ["O", 0.8476, 0.6446, 0.6498], ["O", 0.2807, 0.8921, 0.903], ["Ta", 0.8771, 0.5301, 0.9382], ["N", 0.5218, 0.0182, 0.653], ["Hf", 0.5678, 0.5711, 0.7292], ["Ta", 0.9114, 0.4894, 0.7785], ["Ta", 0.2947, 0.969, 0.6816], ["O", 0.2327, 0.5108, 0.8008], ["O", 0.9602, 0.6321, 0.9034], ["Ta", 0.6009, 0.0734, 0.8163], ["O", 0.981, 0.686, 0.7749], ["Ta", 0.51, 0.6751, 0.9426], ["Ta", 0.2623, 0.1749, 0.7804], ["O", 0.8337, 0.1885, 0.6513], ["Ta", 0.657, 0.8373, 0.8887], ["O", 0.5581, 0.4078, 0.7515], ["O", 0.1939, 0.8641, 0.9611], ["Hf", 0.6714, 0.8427, 0.8179], ["O", 0.325, 0.393, 0.9122], ["O", 0.5886, 0.7271, 0.855], ["O", 0.1649, 0.2589, 0.7638], ["Ta", 0.0247, 0.361, 0.6805], ["Hf", 0.107, 0.7654, 0.874], ["O", 0.1743, 0.321, 0.963], ["O", 0.9474, 0.6481, 0.7074], ["Ta", 0.3623, 0.0992, 0.8744], ["O", 0.5163, 0.5292, 0.962], ["O", 0.1747, 0.0187, 0.8064], ["O", 0.683, 0.0179, 0.6969], ["O", 0.4093, 0.5678, 0.7489], ["O", 0.5974, 0.6555, 0.7968], ["O", 0.765, 0.3442, 0.7524], ["Ta", 0.6674, 0.1661, 0.6755], ["O", 0.3889, 0.2747, 0.8695], ["O", 0.0299, 0.9293, 0.7601], ["O", 0.7767, 0.9888, 0.8596], ["O", 0.1879, 0.4752, 0.7037], ["O", 0.0494, 0.4837, 0.7545], ["O", 0.9881, 0.4952, 0.6536], ["Ta", 0.3214, 0.0047, 0.9375], ["O", 0.9883, 0.0229, 0.649], ["O", 0.6633, 0.8298, 0.9611], ["O", 0.4982, 0.0372, 0.9588], ["O", 0.6877, 0.8729, 0.6519], ["Hf", 0.5146, 0.8404, 0.6783], ["O", 0.5039, 0.8817, 0.8211], ["O", 0.9758, 0.1881, 0.6966], ["O", 0.5064, 0.666, 0.6959], ["Hf", 0.4529, 0.4812, 0.8754], ["O", 0.9999, 0.0245, 0.9613], ["Ta", 0.8601, 0.0073, 0.6771], ["O", 0.7618, 0.6963, 0.7423], ["O", 0.1958, 0.8567, 0.6509], ["O", 0.8477, 0.6515, 0.9599], ["N", 0.8786, 0.8937, 0.7028], ["O", 0.3158, 0.1629, 0.9604], ["Ta", 0.8422, 0.5238, 0.6784], ["O", 0.5045, 0.1401, 0.9094], ["O", 0.8173, 0.8714, 0.9109], ["O", 0.2388, 0.0929, 0.9127], ["Ta", 0.875, 0.0338, 0.9347], ["O", 0.0195, 0.3141, 0.857], ["N", 0.5327, 0.1933, 0.7039], ["Ta", 0.6699, 0.1834, 0.9323], ["O", 0.742, 0.0407, 0.802], ["O", 0.3047, 0.4909, 0.8549], ["Hf", 0.2137, 0.4561, 0.7598], ["O", 0.7205, 0.0441, 0.9083], ["O", 0.4613, 0.4549, 0.6495], ["Ta", 0.1481, 0.4876, 0.8376], ["O", 0.815, 0.3005, 0.9045], ["N", 0.0123, 0.1717, 0.9109], ["O", 0.3659, 0.8628, 0.6986], ["N", 0.4027, 0.319, 0.8014], ["O", 0.4697, 0.0895, 0.8443], ["N", 0.6574, 0.3323, 0.6531], ["Ta", 0.1977, 0.2339, 0.9308], ["O", 0.7383, 0.468, 0.7979], ["O", 0.6013, 0.498, 0.8472], ["N", 0.1678, 0.3745, 0.6524]]}, "structure_after_r2scan": {"lattice_angstrom": [[9.567, 5.524, 0.0], [-9.567, 5.524, 0.0], [0.0, 0.0, 45.858]], "sites_fractional": [["Ga", 0.9987, 0.5011, 0.6124], ["Ga", 0.1697, 0.8363, 0.6118], ["Ga", 0.0013, 0.0047, 0.6105], ["Ga", 0.1666, 0.3373, 0.6124], ["Ga", 0.3368, 0.6679, 0.6116], ["Ga", 0.3338, 0.1655, 0.6133], ["Ga", 0.4972, 0.4977, 0.6105], ["Ga", 0.6705, 0.8395, 0.6122], ["Ga", 0.5015, 0.0031, 0.6121], ["Ga", 0.6667, 0.3348, 0.6118], ["Ga", 0.8345, 0.6671, 0.6111], ["Ga", 0.8336, 0.1703, 0.6105], ["N", 0.1681, 0.6673, 0.5991], ["N", 0.3351, 0.0029, 0.5977], ["N", 0.1715, 0.1718, 0.5987], ["N", 0.3338, 0.5019, 0.597], ["N", 0.5017, 0.8357, 0.598], ["N", 0.4986, 0.3316, 0.5978], ["N", 0.6662, 0.6686, 0.5991], ["N", 0.8338, 0.0037, 0.5968], ["N", 0.6671, 0.1694, 0.5972], ["N", 0.8335, 0.5002, 0.5972], ["N", 0.0018, 0.8359, 0.5983], ["N", 0.0005, 0.3364, 0.5975], ["Ga", 0.1668, 0.6664, 0.5558], ["Ga", 0.3341, 0.001, 0.5554], ["Ga", 0.1683, 0.1682, 0.5557], ["Ga", 0.333, 0.5001, 0.555], ["Ga", 0.5004, 0.8339, 0.5555], ["Ga", 0.4996, 0.3324, 0.5553], ["Ga", 0.6665, 0.6672, 0.5556], ["Ga", 0.833, 0.0005, 0.5548], ["Ga", 0.6666, 0.1671, 0.5551], ["Ga", 0.8333, 0.4994, 0.5551], ["Ga", 0.0005, 0.8337, 0.5554], ["Ga", 0.0002, 0.3339, 0.5553], ["N", 0.0, 0.5, 0.5412], ["N", 0.1667, 0.8333, 0.5412], ["N", 0.0, 0.0, 0.5412], ["N", 0.1667, 0.3333, 0.5412], ["N", 0.3333, 0.6667, 0.5412], ["N", 0.3333, 0.1667, 0.5412], ["N", 0.5, 0.5, 0.5412], ["N", 0.6667, 0.8333, 0.5412], ["N", 0.5, 0.0, 0.5412], ["N", 0.6667, 0.3333, 0.5412], ["N", 0.8333, 0.6667, 0.5412], ["N", 0.8333, 0.1667, 0.5412], ["Ga", 0.0, 0.5, 0.4986], ["Ga", 0.1667, 0.8333, 0.4986], ["Ga", 0.0, 0.0, 0.4986], ["Ga", 0.1667, 0.3333, 0.4986], ["Ga", 0.3333, 0.6667, 0.4986], ["Ga", 0.3333, 0.1667, 0.4986], ["Ga", 0.5, 0.5, 0.4986], ["Ga", 0.6667, 0.8333, 0.4986], ["Ga", 0.5, 0.0, 0.4986], ["Ga", 0.6667, 0.3333, 0.4986], ["Ga", 0.8333, 0.6667, 0.4986], ["Ga", 0.8333, 0.1667, 0.4986], ["N", 0.1667, 0.6667, 0.4846], ["N", 0.3333, 1.0, 0.4846], ["N", 0.1667, 0.1667, 0.4846], ["N", 0.3333, 0.5, 0.4846], ["N", 0.5, 0.8333, 0.4846], ["N", 0.5, 0.3333, 0.4846], ["N", 0.6667, 0.6667, 0.4846], ["N", 0.8333, 1.0, 0.4846], ["N", 0.6667, 0.1667, 0.4846], ["N", 0.8333, 0.5, 0.4846], ["N", 0.0, 0.8333, 0.4846], ["N", 1.0, 0.3333, 0.4846], ["Ga", 0.1667, 0.6667, 0.4419], ["Ga", 0.3333, 1.0, 0.4419], ["Ga", 0.1667, 0.1667, 0.4419], ["Ga", 0.3333, 0.5, 0.4419], ["Ga", 0.5, 0.8333, 0.4419], ["Ga", 0.5, 0.3333, 0.4419], ["Ga", 0.6667, 0.6667, 0.4419], ["Ga", 0.8333, 1.0, 0.4419], ["Ga", 0.6667, 0.1667, 0.4419], ["Ga", 0.8333, 0.5, 0.4419], ["Ga", 0.0, 0.8333, 0.4419], ["Ga", 1.0, 0.3333, 0.4419], ["N", 0.0, 0.5, 0.428], ["N", 0.1667, 0.8333, 0.428], ["N", 0.0, 0.0, 0.428], ["N", 0.1667, 0.3333, 0.428], ["N", 0.3333, 0.6667, 0.428], ["N", 0.3333, 0.1667, 0.428], ["N", 0.5, 0.5, 0.428], ["N", 0.6667, 0.8333, 0.428], ["N", 0.5, 0.0, 0.428], ["N", 0.6667, 0.3333, 0.428], ["N", 0.8333, 0.6667, 0.428], ["N", 0.8333, 0.1667, 0.428], ["Ga", 0.0, 0.5, 0.3853], ["Ga", 0.1667, 0.8333, 0.3853], ["Ga", 0.0, 0.0, 0.3853], ["Ga", 0.1667, 0.3333, 0.3853], ["Ga", 0.3333, 0.6667, 0.3853], ["Ga", 0.3333, 0.1667, 0.3853], ["Ga", 0.5, 0.5, 0.3853], ["Ga", 0.6667, 0.8333, 0.3853], ["Ga", 0.5, 0.0, 0.3853], ["Ga", 0.6667, 0.3333, 0.3853], ["Ga", 0.8333, 0.6667, 0.3853], ["Ga", 0.8333, 0.1667, 0.3853], ["N", 0.1667, 0.6667, 0.3713], ["N", 0.3333, 1.0, 0.3713], ["N", 0.1667, 0.1667, 0.3713], ["N", 0.3333, 0.5, 0.3713], ["N", 0.5, 0.8333, 0.3713], ["N", 0.5, 0.3333, 0.3713], ["N", 0.6667, 0.6667, 0.3713], ["N", 0.8333, 1.0, 0.3713], ["N", 0.6667, 0.1667, 0.3713], ["N", 0.8333, 0.5, 0.3713], ["N", 0.0, 0.8333, 0.3713], ["N", 1.0, 0.3333, 0.3713], ["H", 0.3333, 1.0, 0.3491], ["H", 0.1667, 0.1667, 0.3491], ["H", 0.3333, 0.5, 0.3491], ["H", 0.5, 0.8333, 0.3491], ["H", 0.6667, 0.6667, 0.3491], ["H", 0.6667, 0.1667, 0.3491], ["H", 0.8333, 0.5, 0.3491], ["H", 0.0, 0.8333, 0.3491], ["H", 1.0, 0.3333, 0.3491], ["Ga", 0.0007, 0.4981, 0.0002], ["Ga", 0.1664, 0.8315, 0.0011], ["Ga", 0.0002, 0.9995, 0.0013], ["Ga", 0.1672, 0.3303, 0.0017], ["Ga", 0.3325, 0.6628, 0.9997], ["Ga", 0.3297, 0.1643, 0.0005], ["Ga", 0.4994, 0.4985, 0.9998], ["Ga", 0.6655, 0.8311, 0.0012], ["Ga", 0.4976, 0.9999, 0.0003], ["Ga", 0.6681, 0.3329, 0.9971], ["Ga", 0.8325, 0.6626, 0.9996], ["Ga", 0.8286, 0.1627, 0.9998], ["N", 0.1671, 0.6642, 0.0137], ["N", 0.3325, 0.999, 0.0148], ["N", 0.1652, 0.1631, 0.0156], ["N", 0.3335, 0.4984, 0.0147], ["N", 0.4983, 0.8332, 0.0136], ["N", 0.5011, 0.3317, 0.0125], ["N", 0.6683, 0.6654, 0.0141], ["N", 0.8315, 0.9985, 0.0143], ["N", 0.6649, 0.1664, 0.0136], ["N", 0.833, 0.4968, 0.0139], ["N", 0.9982, 0.8305, 0.0135], ["N", 0.997, 0.3295, 0.0133], ["Ga", 0.167, 0.6662, 0.0565], ["Ga", 0.3336, 0.0003, 0.0568], ["Ga", 0.1668, 0.1662, 0.0573], ["Ga", 0.3338, 0.5001, 0.0567], ["Ga", 0.4995, 0.8336, 0.0564], ["Ga", 0.5008, 0.3332, 0.0557], ["Ga", 0.6672, 0.6663, 0.0565], ["Ga", 0.8331, 0.0001, 0.0567], ["Ga", 0.6664, 0.1673, 0.0562], ["Ga", 0.8327, 0.4991, 0.0562], ["Ga", 0.9994, 0.8327, 0.0564], ["Ga", 0.9993, 0.3327, 0.0563], ["N", 0.0, 0.5, 0.0706], ["N", 0.1667, 0.8333, 0.0706], ["N", 0.0, 0.0, 0.0706], ["N", 0.1667, 0.3333, 0.0706], ["N", 0.3333, 0.6667, 0.0706], ["N", 0.3333, 0.1667, 0.0706], ["N", 0.5, 0.5, 0.0706], ["N", 0.6667, 0.8333, 0.0706], ["N", 0.5, 0.0, 0.0706], ["N", 0.6667, 0.3333, 0.0706], ["N", 0.8333, 0.6667, 0.0706], ["N", 0.8333, 0.1667, 0.0706], ["Ga", 0.0, 0.5, 0.1133], ["Ga", 0.1667, 0.8333, 0.1133], ["Ga", 0.0, 0.0, 0.1133], ["Ga", 0.1667, 0.3333, 0.1133], ["Ga", 0.3333, 0.6667, 0.1133], ["Ga", 0.3333, 0.1667, 0.1133], ["Ga", 0.5, 0.5, 0.1133], ["Ga", 0.6667, 0.8333, 0.1133], ["Ga", 0.5, 0.0, 0.1133], ["Ga", 0.6667, 0.3333, 0.1133], ["Ga", 0.8333, 0.6667, 0.1133], ["Ga", 0.8333, 0.1667, 0.1133], ["N", 0.1667, 0.6667, 0.1272], ["N", 0.3333, 1.0, 0.1272], ["N", 0.1667, 0.1667, 0.1272], ["N", 0.3333, 0.5, 0.1272], ["N", 0.5, 0.8333, 0.1272], ["N", 0.5, 0.3333, 0.1272], ["N", 0.6667, 0.6667, 0.1272], ["N", 0.8333, 1.0, 0.1272], ["N", 0.6667, 0.1667, 0.1272], ["N", 0.8333, 0.5, 0.1272], ["N", 0.0, 0.8333, 0.1272], ["N", 1.0, 0.3333, 0.1272], ["Ga", 0.1667, 0.6667, 0.1699], ["Ga", 0.3333, 1.0, 0.1699], ["Ga", 0.1667, 0.1667, 0.1699], ["Ga", 0.3333, 0.5, 0.1699], ["Ga", 0.5, 0.8333, 0.1699], ["Ga", 0.5, 0.3333, 0.1699], ["Ga", 0.6667, 0.6667, 0.1699], ["Ga", 0.8333, 1.0, 0.1699], ["Ga", 0.6667, 0.1667, 0.1699], ["Ga", 0.8333, 0.5, 0.1699], ["Ga", 0.0, 0.8333, 0.1699], ["Ga", 1.0, 0.3333, 0.1699], ["N", 0.0, 0.5, 0.1839], ["N", 0.1667, 0.8333, 0.1839], ["N", 0.0, 0.0, 0.1839], ["N", 0.1667, 0.3333, 0.1839], ["N", 0.3333, 0.6667, 0.1839], ["N", 0.3333, 0.1667, 0.1839], ["N", 0.5, 0.5, 0.1839], ["N", 0.6667, 0.8333, 0.1839], ["N", 0.5, 0.0, 0.1839], ["N", 0.6667, 0.3333, 0.1839], ["N", 0.8333, 0.6667, 0.1839], ["N", 0.8333, 0.1667, 0.1839], ["Ga", 0.0, 0.5, 0.2265], ["Ga", 0.1667, 0.8333, 0.2265], ["Ga", 0.0, 0.0, 0.2265], ["Ga", 0.1667, 0.3333, 0.2265], ["Ga", 0.3333, 0.6667, 0.2265], ["Ga", 0.3333, 0.1667, 0.2265], ["Ga", 0.5, 0.5, 0.2265], ["Ga", 0.6667, 0.8333, 0.2265], ["Ga", 0.5, 0.0, 0.2265], ["Ga", 0.6667, 0.3333, 0.2265], ["Ga", 0.8333, 0.6667, 0.2265], ["Ga", 0.8333, 0.1667, 0.2265], ["N", 0.1667, 0.6667, 0.2405], ["N", 0.3333, 1.0, 0.2405], ["N", 0.1667, 0.1667, 0.2405], ["N", 0.3333, 0.5, 0.2405], ["N", 0.5, 0.8333, 0.2405], ["N", 0.5, 0.3333, 0.2405], ["N", 0.6667, 0.6667, 0.2405], ["N", 0.8333, 1.0, 0.2405], ["N", 0.6667, 0.1667, 0.2405], ["N", 0.8333, 0.5, 0.2405], ["N", 0.0, 0.8333, 0.2405], ["N", 1.0, 0.3333, 0.2405], ["H", 0.3333, 1.0, 0.2627], ["H", 0.1667, 0.1667, 0.2627], ["H", 0.3333, 0.5, 0.2627], ["H", 0.5, 0.8333, 0.2627], ["H", 0.6667, 0.6667, 0.2627], ["H", 0.6667, 0.1667, 0.2627], ["H", 0.8333, 0.5, 0.2627], ["H", 0.0, 0.8333, 0.2627], ["H", 1.0, 0.3333, 0.2627], ["O", 0.353, 0.6575, 0.9599], ["O", 0.5364, 0.1032, 0.7795], ["Ta", 0.3337, 0.4982, 0.6769], ["O", 0.7075, 0.1683, 0.8451], ["Ta", 0.541, 0.2205, 0.7471], ["O", 0.1663, 0.9491, 0.8622], ["O", 0.4981, 0.7987, 0.9095], ["O", 0.1494, 0.9254, 0.7057], ["O", 0.9799, 0.7263, 0.8365], ["O", 0.5573, 0.6149, 0.9013], ["O", 0.7891, 0.1265, 0.9594], ["Ta", 0.9754, 0.8145, 0.802], ["O", 0.1602, 0.6353, 0.8549], ["N", 0.6967, 0.3326, 0.9553], ["Ta", 0.8273, 0.1738, 0.8732], ["O", 0.6532, 0.4833, 0.6978], ["O", 0.385, 0.3855, 0.7016], ["O", 0.3755, 0.6689, 0.652], ["O", 0.8366, 0.3477, 0.6943], ["Ta", 0.9416, 0.8053, 0.7268], ["O", 0.0013, 0.5044, 0.9594], ["O", 0.3339, 0.111, 0.7518], ["Ta", 0.5465, 0.4401, 0.8025], ["O", 0.8141, 0.8158, 0.8069], ["O", 0.9582, 0.4381, 0.813], ["O", 0.3456, 0.1561, 0.6557], ["Ta", 0.4963, 0.3225, 0.6773], ["O", 0.8354, 0.642, 0.6504], ["O", 0.2648, 0.873, 0.9027], ["Ta", 0.8658, 0.5101, 0.9378], ["N", 0.5207, 0.0163, 0.653], ["Hf", 0.5489, 0.5611, 0.7339], ["Ta", 0.8815, 0.4608, 0.7792], ["Ta", 0.2969, 0.969, 0.6824], ["O", 0.2089, 0.4825, 0.7999], ["O", 0.9458, 0.6138, 0.903], ["Ta", 0.5652, 0.0298, 0.8138], ["O", 0.9443, 0.6542, 0.7768], ["Ta", 0.5057, 0.67, 0.9404], ["Ta", 0.2222, 0.1364, 0.7791], ["O", 0.8318, 0.1897, 0.6514], ["Ta", 0.6498, 0.8323, 0.8859], ["O", 0.5347, 0.3868, 0.7526], ["O", 0.186, 0.8469, 0.9614], ["Hf", 0.6161, 0.787, 0.8085], ["O", 0.3104, 0.3654, 0.9111], ["O", 0.5787, 0.7424, 0.8498], ["O", 0.139, 0.233, 0.7621], ["Ta", 0.0176, 0.3618, 0.6797], ["Hf", 0.0869, 0.7458, 0.8736], ["O", 0.1733, 0.3105, 0.9631], ["O", 0.9403, 0.6442, 0.707], ["Ta", 0.346, 0.0684, 0.8743], ["O", 0.5135, 0.5259, 0.9604], ["O", 0.1288, 0.9978, 0.8089], ["O", 0.6813, 0.0187, 0.6971], ["O", 0.3721, 0.5484, 0.7465], ["O", 0.5642, 0.6072, 0.7839], ["O", 0.7364, 0.3184, 0.7516], ["Ta", 0.6609, 0.163, 0.676], ["O", 0.393, 0.2516, 0.8684], ["O", 0.03, 0.9113, 0.7603], ["O", 0.792, 0.9944, 0.8629], ["O", 0.1789, 0.477, 0.703], ["O", 0.0162, 0.4545, 0.7546], ["O", 0.9785, 0.4932, 0.6532], ["Ta", 0.3113, 0.9878, 0.9374], ["O", 0.9894, 0.0295, 0.6491], ["O", 0.6572, 0.8223, 0.9604], ["O", 0.4891, 0.0249, 0.9595], ["O", 0.6879, 0.8736, 0.6524], ["Hf", 0.5151, 0.8362, 0.6795], ["O", 0.4581, 0.8368, 0.8087], ["O", 0.973, 0.1923, 0.6969], ["O", 0.5028, 0.6623, 0.6979], ["Hf", 0.4285, 0.4494, 0.874], ["O", 0.9866, 0.0093, 0.9613], ["Ta", 0.861, 0.013, 0.6771], ["O", 0.7538, 0.6942, 0.7397], ["O", 0.2011, 0.8575, 0.651], ["O", 0.8391, 0.6341, 0.9596], ["N", 0.882, 0.9021, 0.7031], ["O", 0.3027, 0.1423, 0.9607], ["Ta", 0.8294, 0.5187, 0.6784], ["O", 0.4903, 0.1169, 0.9096], ["O", 0.7983, 0.8523, 0.9103], ["O", 0.2301, 0.0761, 0.9124], ["Ta", 0.8601, 0.0168, 0.9345], ["O", 0.0005, 0.306, 0.8574], ["N", 0.512, 0.1778, 0.703], ["Ta", 0.6577, 0.1686, 0.9328], ["O", 0.7129, 0.9968, 0.8043], ["O", 0.2845, 0.4696, 0.8548], ["Hf", 0.182, 0.4291, 0.7587], ["O", 0.7092, 0.0357, 0.9086], ["O", 0.4578, 0.4543, 0.6503], ["Ta", 0.1306, 0.4717, 0.8369], ["O", 0.7963, 0.2932, 0.9051], ["N", 0.002, 0.1554, 0.9124], ["O", 0.3678, 0.8614, 0.6992], ["N", 0.367, 0.277, 0.801], ["O", 0.4411, 0.0285, 0.8452], ["N", 0.653, 0.3321, 0.6536], ["Ta", 0.1837, 0.212, 0.9313], ["O", 0.6997, 0.4126, 0.7994], ["O", 0.5653, 0.4974, 0.8407], ["N", 0.1659, 0.3767, 0.6525]]}, "definitions": "The barrier for holes is the channel's valence edge less the insulator's, and that for electrons is the insulator's conduction edge less the channel's. By our own rule, the glass's valence edge passes over one filled level for every 20 anions, which in oxides usually puts it 0.2 to 0.7 eV under the highest, and with nitrogen can put it further. Its conduction edge passes over up to as many empty levels that are spread over fewer than ten atoms.", "run_times": ["r²SCAN and HSE06 on the channel's crystal (4 atoms): 11 s on 16 vCPUs (Intel Xeon).", "melt, quench and vibrations of the glass with PET-MAD, 6 runs (99 atoms): 874 to 940 s each on 4 vCPUs (Intel Xeon).", "r²SCAN relaxation of the glass in the DFT code, 6 runs (99 atoms): 133 to 1,050 s each on 16 vCPUs (AMD EPYC, Intel Xeon).", "levels of the glass in the DFT code, once with HSE06 and twice with dielectric-dependent PBE0, 6 runs (99 atoms): 275 to 479 s each on 16 vCPUs (AMD EPYC, Intel Xeon).", "melt and quench of the insulator on the channel with PET-MAD, 10 runs (275 atoms): 544 to 1,701 s each on 16 vCPUs (AMD EPYC, Intel Xeon).", "r²SCAN relaxation of the stack in the DFT code, 10 runs (365 atoms): 399 to 1,304 s each on 16 vCPUs (Intel Xeon)."]}